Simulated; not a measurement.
{"formula": "Hf2FeCo2", "space_group": "Immm", "property": "plasma frequency and Fermi velocity", "method": {"name": "r²SCAN", "program": "The DFT code and BoltzTraP2 26.3.1", "known_error": "In our tests on 28 metals, its plasma frequencies missed the measured ones by 13% in the median and were mostly too high, most of all in the magnets Fe and FeSn, at 1.7 and 2.6 times the measured."}, "notes": ["BoltzTraP2 interpolated the bands from 595 irreducible k-points. The sums over the Fermi surface are at 300 K, without spin–orbit coupling. The plasma frequency is Drude's, unscreened. All electrons are taken to have one mean free path λ, which isn't calculated. Correlations that make electrons heavier are left out.", "These are the figures of the magnetic order that is given, and can change much with that order.", "The remaining notes are on the crystal's structure and ground state.", "r²SCAN puts the magnetic metals Cr, Fe and Co too low in energy beside many of their compounds, so one that has been made can seem unstable, most of all where that element is among its competing phases.", "r²SCAN can give a metal moments that are too large, or that the real one lacks, and can choose the wrong order."], "caution": "The crystal's structure or ground state is in some doubt; see the notes after the results.", "structure": {"cell": {"a": 3.842, "b": 5.14, "c": 7.673}, "sites": [["Hf", "4i", 0, 0, 0.2966], ["Fe", "2b", 0, 0.5, 0.5], ["Co", "4g", 0, 0.2635, 0]], "relaxed_in": "r²SCAN", "starting_structure": "a calculated one from the Alexandria database"}, "values": {"plasma_frequency_eV": 2.83, "rms_fermi_velocity_1e5_m_per_s": 2.45, "resistivity_times_mean_free_path_1e-16_ohm_m2": 16.3, "lowest_plasma_frequency_eV": 2.39, "highest_plasma_frequency_eV": 3.47, "resistivity_times_mean_free_path_along_best_axis_1e-16_ohm_m2": 11.1, "resistivity_times_mean_free_path_along_worst_axis_1e-16_ohm_m2": 21.4}, "ground_state": {"method": "r²SCAN", "program": "dft", "energy_above_hull_meV_per_atom": 126, "magnetic_order": "antiferromagnetic"}, "notes_on_the_results": {"notes": ["The plasma frequency is 3.47 eV along a, 2.51 along c and 2.39 along b, with a root mean square of 2.83. On their own k-mesh, these sums have 0.78 states per eV and atom at the Fermi level.", "The resistivity times λ is 11.1 × 10⁻¹⁶ Ω m² along a, 21.2 along b and 21.4 along c, with a harmonic mean of 16.3.", "The remaining notes are on the crystal's structure and ground state.", "Against the structure on which the magnetic orders were first compared, the lowest one's relaxation strains the crystal by up to 2.8%."]}, "run_times": {"this_property": ["r²SCAN single point with band energies, 6 runs (10 atoms, 960 k-points, spin-polarised): from 39 s (bands at 99 k-points) to 59 s (bands at 320 k-points) on 16 vCPUs (AMD EPYC), summing to 5.1 min.", "BoltzTraP2, band interpolation and Boltzmann transport, 3 runs (10 atoms, 16 bands): from 6 s (99 irreducible k-points) to 7 s (595 irreducible k-points) on 4 vCPUs (AMD EPYC), summing to 19 s.", "Together these used 82 vCPU-minutes."]}}